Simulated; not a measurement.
{"formula": "Sr3Zn3Bi", "space_group": "P6_3/m", "property": "relaxed structure and formation energy", "method": {"name": "r²SCAN", "program": "dft", "known_error": "On alloys and other crystals with few anions or none in our tests, it missed measured formation enthalpies by 0.05 eV per atom and volumes by 1.5% on average. Its competing phases and elements may have used any of our builds. Put on one zero, their energies agreed within 0.13 meV per atom in nine of ten, but about one magnetic run in fifty ended in another state."}, "notes": ["A learned potential took the relaxation's first steps, and DFT finished it. No distortion of lower symmetry was looked for, except any that an order of spins or orbitals brings, so the crystal may be unstable against one.", "The values with spin–orbit coupling rest on a further run, with no atom moved. All the others leave it out.", "The hull is built from a list of measured and predicted phases of these elements, in the same method. Most of those were relaxed by a learned potential and then loosely by DFT, which in a few left the potential's cell as it was.", "Without spin–orbit coupling, which lowers free atoms of Tl, Pb, Bi and Po, the cohesive energy is too high.", "The states at the Fermi level are averaged over about 0.1 eV.", "The formation energy is relative to fcc Sr (ferromagnetic in r²SCAN, unlike the real metal; the moments lower that metal by about 8 meV per Sr atom), hcp Zn and rhombohedral Bi.", "Our list of phases has no other structure of this formula, so none was compared."], "values": {"formation_energy_eV_per_atom": -0.488, "energy_above_hull_meV_per_atom": 79, "cohesive_energy_eV_per_atom": 2.21, "band_gap_eV": 0.0, "states_at_fermi_level_per_eV_per_atom": 0.39, "unenhanced_sommerfeld_coefficient_mJ_per_K2_per_mol_of_atoms": 0.92, "density_g_per_cm3": 5.13, "volume_Å3_per_atom": 30.89, "magnetic_order": "none", "formation_energy_with_spin_orbit_eV_per_atom": -0.482, "band_gap_with_spin_orbit_eV": 0.0, "states_at_fermi_level_with_spin_orbit_per_eV_per_atom": 0.4, "dimensions_of_bonding": 3, "is_polar": false, "nearest_neighbours_Å": {"Zn–Zn": 2.63, "Sr–Zn": 3.26, "Sr–Bi": 3.42}, "neighbours": {"Sr": "4 Zn (2 at 3.26, 1 at 3.28 and 1 at 3.43 Å), 3 Bi (2 at 3.42 and 1 at 4.27 Å) and 2 Sr at 4.26 Å", "Zn": "6 Zn (2 at 2.63 and 4 at 2.74 Å) and 4 Sr (2 at 3.26, 1 at 3.28 and 1 at 3.43 Å)", "Bi": "9 Sr (6 at 3.42 and 3 at 4.27 Å)"}, "lowest_mixture_of_other_formulas": [{"formula": "SrZn2", "space_group": "Imma", "share_of_atoms": 0.524, "formation_energy_eV_per_atom": -0.246, "structure_is_from": "the Materials Project"}, {"formula": "Sr5Bi3", "space_group": "P6_3/mcm", "share_of_atoms": 0.381, "formation_energy_eV_per_atom": -1.086, "structure_is_from": "the Materials Project"}, {"formula": "SrZn5", "space_group": "Pnma", "share_of_atoms": 0.095, "formation_energy_eV_per_atom": -0.26, "structure_is_from": "the Materials Project"}], "energy_above_that_mixture_meV_per_atom": 79}, "structure": {"cell": {"a": 10.463, "c": 4.561}, "sites": [["Sr", "6h", 0.4094, 0.1076, 0.25], ["Zn", "6h", 0.0341, 0.8752, 0.25], ["Bi", "2c", "1/3", "2/3", 0.25]], "relaxed_in": "r²SCAN", "before_relaxation": {"source": "a calculated one from the Alexandria database", "space_group": "P6_3/m", "cell": {"a": 10.384, "c": 4.708}, "sites": [["Sr", "6h", 0.4102, 0.1043, 0.25], ["Zn", "6h", 0.0365, 0.8723, 0.25], ["Bi", "2c", "1/3", "2/3", 0.25]]}}, "notes_on_the_results": {"notes": ["No lower state came from starting with parallel or opposed spins."]}, "run_times": {"relaxation_and_ground_state": ["The learned potential PET-MAD, first guess at the structure, which DFT may not use (14 atoms): 12 s on 4 vCPUs (AMD EPYC).", "r²SCAN single point, 2 runs (14 atoms): 20 s (128 k-points, light settings) and 33 s (45 k-points, spin-polarised) on 4 vCPUs (Intel Xeon).", "r²SCAN single point, 9 runs: from 10 s (14 atoms, 128 k-points, spin-polarised, light settings) to 90 s (28 atoms, 64 k-points, spin-polarised, light settings) on 16 vCPUs, summing to 4.8 min.", "r²SCAN relaxation, 2 runs (14 atoms): 15 s (275 k-points, 4 steps) and 19 s (128 k-points, 5 steps) on 16 vCPUs (Intel Xeon).", "r²SCAN single point with band energies (14 atoms, 144 k-points, bands at 104 k-points): 32 s on 16 vCPUs (Intel Xeon).", "r²SCAN single point with density of states (14 atoms, 63 k-points, 504-point k-mesh for the density of states): 14 s on 16 vCPUs (Intel Xeon).", "r²SCAN+SOC single point with density of states (14 atoms, 63 k-points, 504-point k-mesh for the density of states): 29 s on 16 vCPUs (AMD EPYC).", "Together these used 1.8 vCPU-hours."]}}